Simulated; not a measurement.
{"film": "HfSi", "face": "HfSi(210)", "precursor": "HfCl4", "co_reactants": ["SiH4"], "about": "A calculated cycle of thermal atomic layer deposition (ALD), in growth on one face of the film itself, so it says nothing of nucleation on another material. Its values are calculated, and use a measurement only where they say so. The precursor and the process may never have been tried, and volatility wasn't calculated. * marks an adsorbed species, (g) a gas and (s) a solid. Formulas show which atoms are joined, and no multiple bonds.", "caveat": "In rev-vdW-DF2's tests of this slab with Cl, CO and an adatom, a finer k-mesh than the energies' moved an energy of adsorption by up to 0.004 eV (0.2%), a wider cell (where the site was the same) by 0.009 eV (0.5%), and more held layers by 0.07 eV (4.1%), where the percentages are of those energies' mean size.", "series": ["Thermal ALD on HfSi(210) with SiH4, in which the metal's precursor changes", "Thermal ALD on HfSi(210) from HfCl4, in which the co-reactant changes", "Thermal ALD from HfCl4 and SiH4, in which the film or its face changes"], "conditions": "HfCl4 at 10 Pa for 2 s, then SiH4 at 100 Pa for 10 s, each followed by 5 s in vacuum.", "method": {"slab": "The slab was cut from the crystal at rev-vdW-DF2's lattice (a = 6.878, b = 3.778, c = 5.234 Å), and is 6.0 Å thick, with its lowest 42% of atoms held and Si outermost. In rev-vdW-DF2 it had the lowest surface energy of 39 endings of 9 low-index faces that aren't polar, each in its smallest cell, at chemical potentials midway between those of the film's equilibria with its two neighbouring solids.", "dft": "Plane-wave PAW DFT in our DFT code. Each adsorbed fragment and each step was calculated alone on a slab about 11 to 14 Å wide. Learned potentials proposed poses and paths, and rev-vdW-DF2 gave the structures and the adsorbates' harmonic vibrations. r²SCAN+rVV10, optB88-vdW and RPBE are single points on those. optB88-vdW is close kin to rev-vdW-DF2, so their agreement shows little. RPBE has no dispersion, and can leave a molecule unbound on those structures, which acts as a false barrier to its landing, so its kinetics means little for bulky precursors.", "network": "The steps were listed by rule: the loss of each ligand, the scissions of small fragments, chosen transfers of H and of ligands, and the ways to volatile products. A step outside that list may be faster. A metal complex or silane that any of our cycles doses is taken only in the pose in which it lands, even where a step makes it on the face. Some have a form that is lower by 0.2 to about 2 eV, so such a step can be far too slow.", "rates": "Harmonic transition-state theory, on the adsorbates' own modes less a saddle's lowest, with those under 50 cm⁻¹ raised to that, and ideal gases with their full entropy. There's no tunnelling, and equivalent paths count once. Diffusion and a molecule's landing in its adsorbed state are assumed to have no barrier. An atom joins or leaves a solid, with no barrier, as a bare adatom. On a flat face a lone one usually lies well above the solid, so the last ligand may leave more easily at a real step or island. A metal atom can also do so with one of the face's O, as at a kink, and in a further run with one halogen. Either can give etching, which may or may not be real. Where DFT's layers of a compound film's own elements, or of Al or Zn, gather into islands, atoms also pass straight between those and the solids, which can speed etching as well as growth, though a step's values are a lone adatom's. Other atoms first have to leave theirs.", "simulation": "Our own mean-field rate equations, with 15 sites a nm² and nothing fitted to measurements, ran from the clean face for up to 100 cycles. Residues can go on building up for thousands, so even a growth that isn't marked as still changing may later fall, or stop. By-products never return, one with a metal, Si or B but no C or H leaves no faster than its vapour pressure in that functional allows (where it isn't also a reactant, and the calculated solids and 100 Pa of O2 can make it up; RPBE's is often many powers of ten above the others', and can give false etching), and the face keeps its structure. In a cycle, residues stay on top and block the face, and a solid that their chemical potentials favour is only noted. The precursor was also run by itself, on the steps that all its cycles on this face share, and once more with its metal's carbides, nitrides, oxides and phosphides free to grow and one atomic layer of the film within reach. Any carbon of its own can also become graphite, with no barrier, in a third such run, and in no other. In those three its own O, and its N except on a nitride, are crowded as its other fragments are. No other solid has a surface of its own, so the model can miss the growth of an oxide that ends a real window. The cycles ended sooner only where they repeated exactly, or were very slow to integrate. Any others are marked as still changing if their deposit varied by over 5% plus 0.005 atoms a nm² in the last 30, unless they swing. A swing's mean can depend on the time steps. The metal and each calculated compound of the film's two elements can grow, with no barrier to nucleation or to mixing, though a bare metal atom reaches a compound only through its pure solid, and one atomic layer of the earlier film can react in each cycle, or in the whole of a reactant's run by itself. Many windows rest on that depth. Si or B that nothing takes up stays adsorbed, so its dose limits itself by assumption. Bare foreign adatoms that are under 1e-20 a site name no solid, unless the face also holds islands of them, or bare carbon chains.", "crowding": "A fragment's binding weakens as in DFT's layers of it, or of one with the same two or more atoms other than H, and steeply beyond the densest, which a small cell can make too sharp for a large ligand. Any other, and NH3, is raised by the layer's spreading pressure times its van der Waals footprint, and if it's volatile by at most its binding. Any attraction in DFT's layers is left out, unless single atoms gather into islands. A gas with a calculated vapour pressure counts as volatile above 1e-4 Pa, a sharp switch that can itself start or stop the growth. Only this cycle's own layers lend their curves, so another cycle on this face may crowd the same fragment differently. A molecule that may lie on top of the layer takes almost no room, so one that evaporates slowly can pile up past a layer. A metal complex's saddle is raised as its reactants are, and any other by the mean of its two sides. There are no hydrogen bonds between unlike species, so NH3 and H2O are hindered too much. In 5678 of our rev-vdW-DF2 calculations of a fragment or a saddle in a layer of another, made after this rule was chosen, the mean rise was 0.52 eV, and 0.80 eV by this rule, whose mean error was 0.50 eV (77% of the rises' mean size). 40% of those layers were of O, CO, Cl or F, and 75% on pure metals. A full layer can jam, since a step's products need their whole size in it, which can give a false lack of growth. Growth can be very sensitive to those sizes: making one residue 7% smaller cut one cycle's a hundredfold, and giving fragments that differ only in H their own sizes, in place of one, moved some onsets by over 200 K, in several functionals alike. The model also assumes that H crowds only H, that bare metal atoms crowd only each other, that a co-reactant's own O, N, halogen, Si, B, Al or Zn species crowd only each other (but for O beside a halide or oxide precursor), and that all the rest crowd each other. In DFT's layers those groups do crowd each other. The assumption stands in for a real layer's defects and for reactions on top of it, so the groups' amounts can add up to more than a real face holds. One further run has a single group."}, "checks_against_measurements": ["This model missed our pass mark against published processes (70% of each outcome right, and temperatures within 50 K, better than guessing their median and 75% in order). So did an earlier version, whose cases guided its changes. It ran at its own doses, on flat faces, and is fitted to no case, but wasn't built blind to any. Growth counted, self-limited or not, at any temperature that the paper tried, unless one foreign solid stayed favoured. The figures are rev-vdW-DF2's. Its new cases are too few for a pass. Of 6 processes that grew the metal, it grew it in 3, but all of those are just old cases with one more dose. In 6 that grew an oxide or a nitride, it grew no metal, but nothing else either. For 7 precursors, its temperatures of decomposition were a mean 219 K from the published ones (42% of the absolute temperature; +162 K with its sign), or 120 K (23%; +40 K) if their carbon can become graphite, against 85 K for guessing their median. Many of the published ones are only upper bounds, and one is disputed. On the old cases, which are no test of the changes, it grew the metal in 19 of the 24 that did (RPBE in 4, and rev-vdW-DF2 in 2 if every adsorbate crowds every other), and wrongly in 3 of the 11 that didn't. It was off by 78 K (16%; +58 K) in 18 lowest reported temperatures of growth, against 47 K for guessing, and by 267 K (50%; +255 K) in 8 of decomposition, or 126 K (24%; +37 K) with graphite, against 86 K. Temperatures outside 50 to 650 °C count as those ends, and without graphite 9 of the 15 precursors didn't decompose below 650 °C. Most of the processes that grew the metal burn the ligands of Ru, Rh or Ir, and none confirms the model's growth from a chloride, or of a silicide or an aluminide.", "The model also missed our pass mark on published processes for Co, Cu, Ni, Pt, W and four nitrides, with no silicide or aluminide among them. They were listed beforehand, but the model was then changed after runs on closely related cycles, and a few weren't calculated. In rev-vdW-DF2 it grew the metal in 13 of 15 that did (7 if every adsorbate crowds every other, and 4 in RPBE), though two of those were only a Cu precursor's own decomposition. The count stayed at 13 until more of nitrogen's steps were added, which made it 14, but that came after these results had been seen, so the gain is no test. It grew the metal in just 2 of 12 more that had been set aside as poorer tests. It grew a conducting nitride in 2 of 10 that did, and only from 450 °C. Of 28 that gave an oxide, another nitride or nothing, it wrongly grew the conductor in 11 (4 with that crowding), and nothing in 14. With O₂ or O₃ as the only co-reactant, all 12 processes of Co, Cu, Ni and W really gave oxides, but it gave the metal in 7. It was off by a mean 122 K (23% of the absolute temperature; +89 K with its sign) in 11 lowest reported temperatures of growth, most of all on the nitrides, against 79 K for guessing their median. In 11 temperatures of decomposition, many only bounds and none on Cu or Ni, it was off by 264 K (51%; +264 K), or 135 K (26%; +84 K) with graphite, against 66 K. Those figures count as 650 °C the 2 that didn't grow below that, and the 7 that didn't decompose (1 with graphite).", "Against the tabulated enthalpies of 26 whole reactions of 12 precursors (halides, carbonyls and RuO₄), for each molecule of precursor, the mean absolute error was 1.57 eV (47% of the mean size) in rev-vdW-DF2, 1.59 (47%) in r²SCAN+rVV10, 1.94 (57%) in optB88-vdW and 1.76 (52%) in RPBE. Every one was too far uphill in every method, so the methods' spread doesn't show this error. VASP repeated three of them in all but RPBE, and was a further 0.05 to 0.36 eV uphill (2% to 13% of the error). In rev-vdW-DF2, 93 differences between them of over 0.3 eV (5.1 on average) were 15% off, and 95% had the right sign. So rev-vdW-DF2 missed our pass mark (0.5 eV and 15%). For 3 that burn two precursors' ligands, the mean absolute error was 5.53 eV (8.9% of the mean size) in rev-vdW-DF2, 4.46 (7.1%) in r²SCAN+rVV10, 5.67 (9.1%) in optB88-vdW and 4.88 (7.8%) in RPBE. So rev-vdW-DF2 missed our pass mark (the same).", "Against 15 barriers of small molecules on Ru, Rh, Ir and NiAl, derived from measurements (three are those of functionals that match molecular beams, one of them RPBE), the mean absolute error was 0.41 eV (46% of the mean size) in rev-vdW-DF2, 0.50 (55%) in r²SCAN+rVV10, 0.35 (39%) in optB88-vdW and 0.16 (18%) in RPBE. On average rev-vdW-DF2 put the 7 from the gas 0.56 eV (77%) too low, the 5 splittings on the surface 0.29 eV (31%) too low and the 3 recombinations 0.28 eV (22%) too high. In rev-vdW-DF2, 29 differences between them of over 0.2 eV (0.87 on average) were 58% off, and 86% had the right sign. So rev-vdW-DF2 missed our pass mark (0.2 eV and 25%, with differences under 50% off and 85% right in sign). RPBE met it. Trends between faces are barely tested. No measured case had a halogen, a precursor or a large ligand, or was on Mo or a silicide.", "Against 9 binding energies of H, O and small molecules on Ru, Rh and Ir, derived from measurements, the mean absolute error was 0.33 eV (29% of the mean size) in rev-vdW-DF2, 0.49 (43%) in r²SCAN+rVV10, 0.33 (29%) in optB88-vdW and 0.29 (25%) in RPBE. In rev-vdW-DF2, all of them were too strong. RPBE's error is mostly that of NH₃ and two alkanes, which it binds too weakly or not at all. In rev-vdW-DF2, 7 differences between them of over 0.2 eV (0.61 on average) were 25% off, and 100% had the right sign. So rev-vdW-DF2 missed our pass mark (0.2 eV and 25%, with differences under 50% off and 85% right in sign). Trends between faces are barely tested. No measured case had a halogen, a precursor or a large ligand, or was on Mo or a compound."], "this_network": {"fragments": 25, "steps": {"with a saddle": 29, "with no saddle on their lowest proposed path": 1, "with an estimated top": 1, "dropped, since a fragment of theirs falls apart by itself": 2, "left out for want of a value": 1}, "layers": 7, "left_out": ["SiCl* + H* → HCl* + Si*"]}, "how_steps_are_given": "Each functional's list is the reaction energy and the barrier (electronic, in eV), and log10 of the rate constant per second at 200, 300 and 400 °C. All are for the bare face, and count from reactants that lie apart, so crowding changes them. A rate is the constant times each reactant's coverage, and a landing's is for one site at its dose's pressure. The bonds and the prefactor are rev-vdW-DF2's, and the prefactor goes with the electronic barrier at 300 °C. The lists of fastest steps rank only scissions, chosen transfers and desorption, and not additions or most other reverse steps, which may be faster.", "cycle": {"simulation": "rev-vdW-DF2's at 400 °C", "outcome": "no growth of HfSi", "route": "A closed route for one unit of film, which doesn't run at any useful rate. It's pieced together from the commonest steps in any of that simulation's cycles, with a preference for taking up a co-reactant and for ordinary by-products.", "net": {"reaction": "HfCl4(g) + 3 SiH4(g) → HfSi(s) + 2 SiCl2(g) + 6 H2(g)", "electronic energy, and free energy at 200, 300 and 400 °C with each gas at 1 bar, in eV": {"rev-vdW-DF2": [3.33, 0.83, 0.36, -0.12], "r²SCAN+rVV10": [4.08, 1.57, 1.1, 0.62], "optB88-vdW": [3.69, 1.18, 0.71, 0.23], "RPBE": [3.81, 1.31, 0.84, 0.36]}, "agreement": "The functionals agree on the sign at 300 °C, where they differ by up to 0.74 eV, or 98% of its mean size."}, "doses": [{"dose": "HfCl4", "sum": "HfCl4(g) + 3 Cl* + 2 Si* → HfCl3* + 2 SiCl2(g)", "steps": [{"step": "HfCl4(g) → HfCl4*", "rev-vdW-DF2": [-2.69, 0.0, 3.7, 3.6, 3.6], "r²SCAN+rVV10": [-2.87, 0.0, 3.7, 3.6, 3.6], "optB88-vdW": [-2.71, 0.0, 3.7, 3.6, 3.6], "RPBE": [-1.09, 0.0, 3.7, 3.6, 3.6]}, {"step": "HfCl4* → HfCl3* + Cl*", "rev-vdW-DF2": [0.08, 0.4, 8.4, 9.2, 9.7], "r²SCAN+rVV10": [0.07, 0.42, 8.2, 9.0, 9.5], "optB88-vdW": [0.05, 0.38, 8.7, 9.4, 9.8], "RPBE": [-0.21, 0.44, 8.0, 8.8, 9.4], "bonds_at_the_saddle": "Hf–Cl 3.12 Å", "log10_prefactor": 12.7}, {"step": "Cl* + Si* → SiCl*", "times": "2", "rev-vdW-DF2": [0.46, 0.61, 5.9, 7.1, 7.8], "r²SCAN+rVV10": [0.58, 0.75, 4.4, 5.8, 6.8], "optB88-vdW": [0.44, 0.62, 5.8, 6.9, 7.7], "RPBE": [0.55, 0.74, 4.5, 5.9, 6.8], "bonds_at_the_saddle": "Si–Cl 2.59 Å", "log10_prefactor": 12.4}, {"step": "SiCl* + Cl* → SiCl2*", "times": "2", "rev-vdW-DF2": [0.29, 0.39, 8.6, 9.3, 9.8], "r²SCAN+rVV10": [0.3, 0.48, 7.7, 8.5, 9.2], "optB88-vdW": [0.36, 0.42, 8.2, 9.0, 9.5], "RPBE": [0.42, 0.53, 7.1, 8.1, 8.8], "bonds_at_the_saddle": "Si–Cl 2.88 Å", "log10_prefactor": 12.7}, {"step": "SiCl2* → SiCl2(g)", "times": "2", "rev-vdW-DF2": [2.66, 2.66, -10.6, -5.8, -2.5], "r²SCAN+rVV10": [2.86, 2.86, -12.6, -7.5, -4.0], "optB88-vdW": [2.62, 2.62, -10.1, -5.4, -2.2], "RPBE": [1.68, 1.68, -0.1, 2.8, 4.8], "log10_prefactor": 17.6}]}, {"dose": "SiH4", "sum": "HfCl3* + 3 SiH4(g) → HfSi(s) + 6 H2(g) + 3 Cl* + 2 Si*", "steps": [{"step": "HfCl3* → HfCl2* + Cl*", "rev-vdW-DF2": [0.56, 0.81, 3.7, 5.1, 6.2], "r²SCAN+rVV10": [0.69, 0.95, 2.1, 3.9, 5.1], "optB88-vdW": [0.57, 0.85, 3.2, 4.8, 5.9], "RPBE": [0.62, 1.06, 1.0, 3.0, 4.4], "bonds_at_the_saddle": "Hf–Cl 3.42 Å", "log10_prefactor": 12.3}, {"step": "HfCl2* → HfCl* + Cl*", "rev-vdW-DF2": [1.06, 1.35, -1.1, 1.4, 3.1], "r²SCAN+rVV10": [1.22, 1.5, -2.7, 0.1, 2.0], "optB88-vdW": [1.03, 1.35, -1.1, 1.4, 3.1], "RPBE": [0.99, 1.22, 0.3, 2.6, 4.2], "bonds_at_the_saddle": "Hf–Cl 3.23 Å", "log10_prefactor": 13.3}, {"step": "SiH4(g) → SiH4*", "times": "3", "rev-vdW-DF2": [-1.21, 0.0, 5.2, 5.1, 5.1], "r²SCAN+rVV10": [-1.31, 0.0, 5.2, 5.1, 5.1], "optB88-vdW": [-1.14, 0.0, 5.2, 5.1, 5.1], "RPBE": [-0.58, 0.0, 5.2, 5.1, 5.1]}, {"step": "HfCl* → Hf* + Cl*", "rev-vdW-DF2": [0.97, 1.15, 0.5, 2.6, 4.1], "r²SCAN+rVV10": [1.14, 1.3, -1.2, 1.2, 2.9], "optB88-vdW": [0.94, 1.16, 0.4, 2.5, 4.0], "RPBE": [0.93, 1.25, -0.6, 1.7, 3.4], "bonds_at_the_saddle": "Hf–Cl 3.28 Å", "log10_prefactor": 12.7}, {"step": "SiH4* → SiH3* + H*", "times": "3", "rev-vdW-DF2": [-0.03, 0.19, 11.7, 11.9, 12.2], "r²SCAN+rVV10": [-0.05, 0.22, 11.4, 11.7, 12.0], "optB88-vdW": [0.04, 0.22, 11.4, 11.8, 12.0], "RPBE": [0.07, 0.23, 11.3, 11.7, 11.9], "bonds_at_the_saddle": "Si–H 1.89 Å", "log10_prefactor": 13.7}, {"step": "SiH3* → SiH2* + H*", "times": "3", "rev-vdW-DF2": [0.03, 0.23, 11.2, 11.6, 11.8], "r²SCAN+rVV10": [0.08, 0.27, 10.9, 11.3, 11.6], "optB88-vdW": [0.03, 0.26, 10.9, 11.3, 11.6], "RPBE": [0.07, 0.25, 11.0, 11.4, 11.6], "bonds_at_the_saddle": "Si–H 1.98 Å", "log10_prefactor": 13.6}, {"step": "SiH2* → SiH* + H*", "times": "3", "rev-vdW-DF2": [0.29, 0.57, 7.9, 8.9, 9.6], "r²SCAN+rVV10": [0.37, 0.62, 7.4, 8.5, 9.2], "optB88-vdW": [0.31, 0.6, 7.6, 8.6, 9.3], "RPBE": [0.38, 0.58, 7.8, 8.8, 9.5], "bonds_at_the_saddle": "Si–H 2.15 Å", "log10_prefactor": 13.9}, {"step": "SiH* → Si* + H*", "times": "3", "rev-vdW-DF2": [-0.11, 0.29, 10.8, 11.2, 11.5], "r²SCAN+rVV10": [-0.16, 0.29, 10.7, 11.1, 11.5], "optB88-vdW": [-0.02, 0.39, 9.7, 10.3, 10.8], "RPBE": [-0.07, 0.35, 10.1, 10.7, 11.1], "bonds_at_the_saddle": "Si–H 1.92 Å", "log10_prefactor": 13.7}, {"step": "2 H* → H2*", "times": "6", "rev-vdW-DF2": [0.09, 0.67, 6.5, 7.7, 8.6], "r²SCAN+rVV10": [0.1, 0.71, 6.1, 7.4, 8.3], "optB88-vdW": [0.05, 0.66, 6.6, 7.8, 8.6], "RPBE": [-0.03, 0.62, 7.1, 8.2, 9.0], "bonds_at_the_saddle": "H–H 1.29 Å", "log10_prefactor": 13.6}, {"step": "H2* → H2(g)", "times": "6", "rev-vdW-DF2": [0.38, 0.38, 11.0, 11.6, 11.9], "r²SCAN+rVV10": [0.44, 0.44, 10.4, 11.1, 11.5], "optB88-vdW": [0.37, 0.37, 11.2, 11.7, 12.1], "RPBE": [0.18, 0.18, 13.0, 13.1, 13.1], "log10_prefactor": 14.9}, {"step": "Hf* → Hf(s)", "reaction_energy_eV": {"rev-vdW-DF2": -1.46, "r²SCAN+rVV10": -1.71, "optB88-vdW": -1.49, "RPBE": -1.51}}, {"step": "1/2 Hf(s) + Si* → 1/2 HfSi2(s)", "times": "2", "reaction_energy_eV": {"rev-vdW-DF2": -0.97, "r²SCAN+rVV10": -1.07, "optB88-vdW": -0.96, "RPBE": -0.96}}, {"step": "HfSi2(s) → HfSi(s) + Si*", "reaction_energy_eV": {"rev-vdW-DF2": 0.21, "r²SCAN+rVV10": 0.19, "optB88-vdW": 0.21, "RPBE": 0.19}}]}]}, "competing_reactions": {"fastest_steps_of_each_reactant_and_ligand": {"HfCl4*": [{"step": "HfCl4* → HfCl3* + Cl*", "values": "as above"}, {"step": "HfCl4* + SiH3* → HfCl3* + SiH3Cl*", "rev-vdW-DF2": [0.5, 0.88, 3.3, 5.0, 6.2], "r²SCAN+rVV10": [0.53, 1.01, 2.0, 3.9, 5.3], "optB88-vdW": [0.53, 0.82, 4.0, 5.5, 6.6], "RPBE": [0.3, 1.02, 1.9, 3.8, 5.2], "bonds_at_the_saddle": "Hf–Cl 3.21 Å, Cl–Si 3.08 Å", "log10_prefactor": 12.8}, {"step": "HfCl4* + Si* → HfCl3* + SiCl*", "rev-vdW-DF2": [0.54, -3.3, -0.5, 1.4], "r²SCAN+rVV10": [0.65, 1.63, -4.8, -1.8, 0.3], "optB88-vdW": [0.49, 1.49, -3.3, -0.6, 1.4], "RPBE": [0.34, 1.53, -3.7, -0.9, 1.1], "bonds_at_the_saddle": "Hf–Cl 3.77 Å, Cl–Si 2.15 Å", "log10_prefactor": 12.5}, {"step": "HfCl4* → HfCl4(g)", "rev-vdW-DF2": [2.69, 2.69, -10.3, -5.5, -2.2], "r²SCAN+rVV10": [2.87, 2.87, -12.2, -7.1, -3.5], "optB88-vdW": [2.71, 2.71, -10.5, -5.6, -2.3], "RPBE": [1.09, 1.09, 6.8, 8.6, 9.8], "log10_prefactor": 18.2}], "SiH4*": [{"step": "SiH4* → SiH3* + H*", "values": "as above"}, {"step": "SiH4* → SiH4(g)", "rev-vdW-DF2": [1.21, 1.21, 3.8, 5.9, 7.4], "r²SCAN+rVV10": [1.31, 1.31, 2.8, 5.1, 6.7], "optB88-vdW": [1.14, 1.14, 4.6, 6.6, 8.0], "RPBE": [0.58, 0.58, 10.5, 11.5, 12.1], "log10_prefactor": 16.6}, {"step": "SiH4* + Cl* → SiH3* + Cl* + H*", "note": "Its top isn't a converged saddle, but is held where a learned potential's was. No minimum was found for HCl*, whose pieces stand for it.", "rev-vdW-DF2": [-0.03, 1.96, -6.7, -3.2, -0.7], "r²SCAN+rVV10": [-0.05, 2.1, -8.3, -4.4, -1.7], "optB88-vdW": [0.04, 2.04, -7.6, -3.9, -1.3], "RPBE": [0.07, 2.02, -7.5, -3.8, -1.2], "log10_prefactor": 14.0}]}, "the_precursor_alone": {"about": "One dose and purge of the precursor on the clean face at 400 °C, in rev-vdW-DF2's simulation.", "gases_given_off_less_taken_up_per_nm2": {"HfCl4(g)": -1.1}, "left_on_each_nm2": {"Cl*": 0.98, "HfCl3*": 0.97, "HfCl4*": 0.098, "Si*": 0.06}, "one_of_its_routes": "HfCl4(g) → HfCl3* + Cl*", "steps": [{"step": "HfCl4(g) → HfCl4*", "values": "as above"}, {"step": "HfCl4* → HfCl3* + Cl*", "values": "as above"}]}, "by_thermodynamics": {"about": "Each reactant's most favourable overall reaction by itself or with the film, whatever its rate, among the calculated solids and this network's gases, by rev-vdW-DF2's free energy at 300 °C.", "HfCl4": "none", "SiH4": {"reaction": "HfSi(s) + SiH4(g) → HfSi2(s) + 2 H2(g)", "electronic energy, and free energy at 200, 300 and 400 °C with each gas at 1 bar, in eV": {"rev-vdW-DF2": [-0.3, -0.83, -0.92, -1.03], "r²SCAN+rVV10": [-0.18, -0.71, -0.81, -0.91], "optB88-vdW": [-0.16, -0.69, -0.79, -0.89], "RPBE": [-0.02, -0.55, -0.64, -0.74]}, "agreement": "The functionals agree on the sign at 300 °C, where they differ by up to 0.28 eV, or 35% of its mean size."}}, "decomposition_in_the_gas": {"method": "Single points in Gaussian bases in our DFT code, on PBE0-D3(BJ) structures, for the single steps that a search with the learned potential OrbMol-v2 found likeliest. Saddles have transition-state theory's rates, and bonds that break without one a ceiling, from rejoining at every collision. The rates are for 10 Pa of the vapour in 100 Pa of N2, and are forward ones alone, so less is lost where the products rejoin. Surfaces, chains and routes of several steps aren't counted, and can be far faster. Against 5 measured rates of silanes' and aluminium alkyls' eliminations at high pressure, the rates were off by a mean factor of 18.1 in ωB97M-V, 19.8 in PBE0-D3(BJ) and 86.0 in r²SCAN-D4. As free-energy barriers, in ωB97M-V, 8 differences between them of over 0.2 eV (0.68 on average) were 29% off, and 100% had the right sign. So ωB97M-V missed our pass mark (tenfold, with differences under 50% off and 85% right in sign). No transition metal's rate was checked, nor the slowing at low pressure. These rates aren't in the simulation.", "HfCl4": {"fastest_at_400_°C": "HfCl4 → HfCl3 + Cl", "log10 of a ceiling on the calculated channels' forward rate per second at 200, 300 and 400 °C": {"ωB97M-V": [-38.3, -28.7, -22.1], "PBE0-D3(BJ)": [-37.9, -28.4, -21.9], "r²SCAN-D4": [-38.5, -28.9, -22.3], "ωB97M(2)": [-38.2, -28.6, -22.1], "CCSD(T)": [-38.0, -28.5, -22.0]}}, "SiH4": {"fastest_at_400_°C": "SiH4 → SiH2 + H2", "doubts": ["This molecule is one of the check's. At 837 °C and high pressure, ωB97M-V's rate for single molecules is 7.4 times too slow."], "log10 of the calculated channels' forward rate per second at 200, 300 and 400 °C": {"ωB97M-V": [-13.9, -9.4, -6.3], "PBE0-D3(BJ)": [-14.8, -10.2, -6.9], "r²SCAN-D4": [-15.2, -10.5, -7.2], "ωB97M(2)": [-14.9, -10.2, -7.0], "CCSD(T)": [-14.4, -9.8, -6.7]}}}}, "simulated_growth": {"about": "Simulated every 25 °C. Growth is the metal's atoms a nm² in the last cycle, and counts from 0.15. It's unlimited, as in chemical vapour deposition, if it's over 30 or if a dose of the precursor by itself still deposits over a quarter as much after 200 to 1,900 s of it, on the shared steps, which lack any traps or routes that this cycle's add. That deposit may then still be changing, by tenfold or more. What one reactant deposits otherwise is named at about that share, and etching is a net loss of the metal. Such rates assume an endless supply of gas. Self-limited growth needn't be saturated, since the cycle may clear the residues that stop a reactant by itself. A window is where growth is self-limited, the metal's share of the deposit is within 9 at.% of the film's, the precursor doesn't go on depositing with its residues, and no foreign solid is named. One is named only if it's favoured at the end of every dose (in unlimited growth, of the precursor's), among the elements and the incomplete set of compounds, nearly all binary, that were calculated. The face also has to hold over one atom a nm² of each of its foreign elements, even if only in whole ligands, so a solid may be favoured within a window too. Of several, the one that gains most for each of its atoms is named, though another may be more stable. All four functionals put every checked deposition from a halide, a carbonyl or RuO4 too far uphill, by about half of its enthalpy's mean size, so a lack of growth, or etching, may be false even where they agree.", "rev-vdW-DF2": {"outcomes": {"50 to 650 °C": "no growth of HfSi"}, "°C": [100, 150, 200, 250, 300, 350, 400], "Hf in a cycle": [0, 0, 0, 0, 0, 0, 0], "Si in a cycle": [0, 0, 0, 0, 0, 0, 0], "Hf from the precursor alone": [0, 0, 0, 0, 0, 0, 0], "at_400_°C_where_the_cycles_give_no_growth": {"left_on_each_nm2": {"Si*": 15, "HfCl3*": 1.4, "Cl*": 0.21}, "most_limiting_step": "HfCl4* → HfCl4(g), in the dose and purge of SiH4. Its barrier on the bare face is 2.69 eV. Made ten times faster both ways, it raises the growth a few cycles later from 0.00016 to 0.0033, the most of 2 tried that pile up no residue. Over the last 20 of 200 more cycles the mean growth is 0.0015 with that haste, and 0.00039 without."}}, "r²SCAN+rVV10": {"outcomes": {"50 to 650 °C": "no growth of HfSi"}, "°C": [100, 150, 200, 250, 300, 350, 400], "Hf in a cycle": [0, 0, 0, 0, 0, 0, 0], "Si in a cycle": [0, 0, 0, 0, 0, 0, 0], "Hf from the precursor alone": [0, 0, 0, 0, 0, 0, 0], "at_400_°C_where_the_cycles_give_no_growth": {"left_on_each_nm2": {"Si*": 15, "HfCl3*": 1.3, "Cl*": 0.86, "HfCl4*": 0.19}}}, "optB88-vdW": {"outcomes": {"50 to 650 °C": "no growth of HfSi"}, "°C": [100, 150, 200, 250, 300, 350, 400], "Hf in a cycle": [0, 0, 0, 0, 0, 0, 0], "Si in a cycle": [0, 0, 0, 0, 0, 0, 0], "Hf from the precursor alone": [0, 0, 0, 0, 0, 0, 0], "at_400_°C_where_the_cycles_give_no_growth": {"left_on_each_nm2": {"Si*": 15, "HfCl3*": 1.6, "Cl*": 0.22}, "most_limiting_step": "HfCl4* → HfCl4(g), in the dose and purge of SiH4. Its barrier on the bare face is 2.71 eV. Made ten times faster both ways, it raises the growth a few cycles later from 0.00013 to 0.003, the most of 2 tried that pile up no residue. Over the last 20 of 200 more cycles the mean growth is 0.0015 with that haste, and 0.00033 without."}}, "RPBE": {"outcomes": {"50 to 650 °C": "no growth of HfSi"}, "°C": [100, 150, 200, 250, 300, 350, 400], "Hf in a cycle": [0, 0, 0, 0, 0, 0, 0], "Si in a cycle": [0, 0, 0, 0, 0, 0, 0], "Hf from the precursor alone": [0, 0, 0, 0, 0, 0, 0], "at_400_°C_where_the_cycles_give_no_growth": {"left_on_each_nm2": {"Si*": 15, "Cl*": 0.72}, "most_limiting_step": "The face is still slowly filling with Cl, of which the doses remove less than they bring."}}, "rev-vdW-DF2, if every adsorbate crowds every other": {"50 to 650 °C": "no growth of HfSi"}, "rev-vdW-DF2, if a metal atom can join or leave the film with one halogen, as at a kink": {"50 to 550 °C": "no growth of HfSi", "575 to 650 °C": "self-limited growth, off the film's composition"}}, "one_simulated_cycle": {"about": "Cycle 100 of rev-vdW-DF2's simulation at 400 °C, on each nm². Only the largest amounts are given.", "doses": [{"dose": "HfCl4", "gases_given_off_less_taken_up": {"HfCl4(g)": -0.19}, "left_after_its_purge": {"Si*": 15, "HfCl3*": 1.6, "Cl*": 0.35, "HfCl4*": 0.066}, "change_in_solids": {}}, {"dose": "SiH4", "gases_given_off_less_taken_up": {"HfCl4(g)": 0.19}, "left_after_its_purge": {"Si*": 15, "HfCl3*": 1.4, "Cl*": 0.21}, "change_in_solids": {}}]}, "simulated_window_up_to_400_°C": {"rev-vdW-DF2": "none", "r²SCAN+rVV10": "none", "optB88-vdW": "none", "RPBE": "none", "agreement": "No functional has one.", "rev-vdW-DF2, if every adsorbate crowds every other": "none", "rev-vdW-DF2, if the steps whose tops weren't found have no barrier": "none", "rev-vdW-DF2, if a metal atom can join or leave the film with one halogen, as at a kink": "none"}}